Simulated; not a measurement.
{"formula": "Ti4TaNb", "space_group": "P-1", "property": "orbital make-up of the electronic states", "method": {"name": "r²SCAN, with Löwdin's projections of the states", "program": "our DFT code", "known_error": "In our tests on 61 crystals, our DFT code and VASP agreed within 0.05 eV on a centre and 1 point on a share nine times in ten, but another choice of orbitals often changes a share by 10 to 60% of itself, and typically moves a centre by 0.1 eV, or by 0.3 for an early metal's d and 0.7 for a metal's p."}, "notes": ["Our DFT code projects the states on free atoms' orbitals, made orthogonal by Löwdin's method, and our own script averages over energy, so counts and shares are approximate.", "A shell's centre is the mean energy of the middle 80% of its filled states, over all its element's atoms, and its marks are the means around their 10% and 90% points. Its count includes its share of the bonds, so a formally empty shell has one too.", "Energies are from the Fermi level, and states are counted down to −17 eV. A shell may have gaps between its marks, so its centre is a mean and needn't be a level. Weight in a distant band can pull a mark far out, and the centre too.", "Densities of states are of both spins, and are converged to about 5%, except beside narrow peaks and in dips. Those at the Fermi level are averaged over about 0.1 eV, so beside a steep edge they take in its tail.", "The rest of the states lies in shells that aren't named, such as most elements' outer s, or in no orbital, as between the atoms. Most metals' empty p shells aren't projected on, so their neighbours' counts and shares take in part of that weight.", "These states are calculated without spin–orbit coupling, which would split Ta 5d."], "values": {"filled_shells": {"Ti 3d": {"electrons_per_atom": 2.9, "centre_eV": -1.19, "lower_mark_eV": -2.7, "upper_mark_eV": -0.2}, "Ta 5d": {"electrons_per_atom": 4.2, "centre_eV": -1.59, "lower_mark_eV": -3.0, "upper_mark_eV": -0.4}, "Nb 4d": {"electrons_per_atom": 4.5, "centre_eV": -1.52, "lower_mark_eV": -3.0, "upper_mark_eV": -0.3}}, "states_at_the_fermi_level_per_eV_per_atom": 1.29, "mean_states_per_eV_per_atom_in_ranges_from_the_fermi_level": {"−1.5 to 0 eV": 1.45, "−0.3 to 0 eV": 1.45, "0 to 0.3 eV": 1.31, "0 to 1.5 eV": 1.06}, "shares_at_the_fermi_level_percent": {"Ti 3d": 64, "Nb 4d": 12, "Ta 5d": 10, "the rest": 14}, "states_at_the_fermi_level_per_eV_per_atom_of_its_element": {"Ti 3d": 1.24, "Ta 5d": 0.8, "Nb 4d": 0.92}}, "structure": {"cell": {"a": 4.751, "b": 7.134, "c": 7.268, "alpha": 65.38, "beta": 71.85, "gamma": 73.74}, "sites": [["Ti", "2i", 0.0863, 0.2898, 0.1246], ["Ti", "2i", 0.0868, 0.8657, 0.3923], ["Ti", "2i", 0.2331, 0.4432, 0.624], ["Ti", "2i", 0.3398, 0.6302, 0.1222], ["Ta", "2i", 0.4932, 0.7911, 0.6432], ["Nb", "2i", 0.2976, 0.041, 0.875]], "relaxed_in": "r²SCAN", "starting_structure": "a calculated one from the Alexandria database"}, "ground_state": {"method": "r²SCAN", "program": "our DFT code", "energy_above_hull_meV_per_atom": 80, "magnetic_order": "none"}, "notes_on_the_results": {"notes": ["Within 1.5 eV of the Fermi level the density of states, per eV and atom and averaged over about 0.1 eV, is highest (1.88) at −0.60 eV. It stays above half of that from −1.28 to +0.97 eV. Within 1.5 eV of the Fermi level it is lowest (0.45) at +1.25 eV."]}, "run_times": {"this_property": ["Our DFT code, r²SCAN single point with density of states (12 atoms, 288 k-points, 1,650-point k-mesh for the density of states): 91 s on 16 vCPUs (AMD EPYC)."]}}